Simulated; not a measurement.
{"formula": "PbBrF", "space_group": "P4/nmm", "property": "the elastic constants, and the bulk, shear and Young's moduli, in a hybrid", "method": {"name": "small strains in a hybrid, starting from the crystal as relaxed in r²SCAN0", "program": "dft", "run_in": "r²SCAN0", "as_run": ["The DFT code strained the relaxed crystal in r²SCAN0. Its stresses are corrected for a coarse k-mesh by runs of r²SCAN."], "by_quantity": ["bulk modulus: r²SCAN0, Hill's mean"], "in_general": "The crystal is strained slightly along each independent direction, in the hybrid that relaxed it and its own magnetic order. Each cell's atoms are relaxed on a coarse k-mesh, and r²SCAN's change of stress on a fine one corrects for that, except in a magnetic or correlated insulator, or where a strain nearly closes r²SCAN's gap. The moduli are Hill's means at 0 K. The DFT code relaxes the crystal and each strained cell's atoms, and gives the stresses. Our own scripts combine them and fit the constants."}, "notes": ["The DFT code strained the relaxed crystal in r²SCAN0. Its stresses are corrected for a coarse k-mesh by runs of r²SCAN."], "values": {"bulk_modulus_in_GPa": 39, "shear_modulus_in_GPa": 18, "Young's_modulus_in_GPa": 46}, "structure": {"origin_choice": 2, "cell": {"a": 4.167, "c": 7.719}, "sites": [["Pb", "2c", 0.25, 0.25, 0.188], ["Br", "2c", 0.25, 0.25, 0.6545], ["F", "2a", 0.75, 0.25, 0]], "relaxed_in": "r²SCAN0", "starting_structure": "a measured one from the Crystallography Open Database"}, "notes_on_the_results": {"notes": ["Elastic constants in GPa (atoms relaxed under strains of about 1%, x along a and y in the plane of a and b): C₁₁ = 80.2, C₁₂ = 39.3, C₁₃ = 32.1, C₃₃ = 33.2, C₄₄ = 20.0, C₆₆ = 30.7.", "A polycrystal, by Hill's mean: bulk modulus 38.8 GPa, shear modulus 17.9 GPa, Young's modulus 46.5 GPa, Poisson's ratio 0.30.", "Held at r²SCAN0's lattice and not its own, and with its atoms relaxed, r²SCAN gives a bulk modulus of 41.3 GPa and a shear modulus of 18.0 GPa."]}, "run_times": {"this_calculation": ["r²SCAN relaxation in a fixed cell for the elastic constants, 5 runs (6 atoms, 128 k-points): from 6 s (4 steps) to 17 s (6 steps) on 4 vCPUs (AMD EPYC), summing to 57 s.", "r²SCAN0 relaxation in a fixed cell for the elastic constants, 4 runs (6 atoms, 32 k-points): from 8 s (1 step) to 30 s (5 steps) on 16 vCPUs (AMD EPYC), summing to 70 s.", "r²SCAN single point for the elastic constants, 8 runs (6 atoms): from 4 s (32 k-points) to 7 s (128 k-points) on 4 vCPUs (AMD EPYC), summing to 43 s.", "Together these used 25 vCPU-minutes."]}}